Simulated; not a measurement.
{"material": "LaZn₄ on InAlAs₂(001)", "family": "metallic compounds on III–V and II–VI semiconductors", "design": {"semiconductor": "InAlAs2", "face": "(001)", "contact": "LaZn4"}, "name": "LaZn₄ on InAlAs₂(001)", "semiconductor": "InAlAs2", "semiconductor_face": "(001)", "contact": "LaZn4", "contact_structure": "relaxed from COD 2018489", "contact_space_group": "Cmcm", "spin": "none, so any magnetic order is left out", "terminating_element": null, "segregated_element": null, "method": "Periodic cells of alternating semiconductor and contact, each with two interfaces and its own orientation of the contact, which takes the strain. The learned potential PET-MAD chose each cell's endings and arrangement. Our DFT code then relaxed all but the semiconductor's middle in r²SCAN (PAW, 480 eV). A barrier joins r²SCAN's Fermi level to the bulk's HSE06 band edges through the electrostatic potential in that middle, with spin–orbit coupling in the valence edge. It and the interface energy are means of the cell's two interfaces. The interface energy is against the bulk semiconductor and the strained contact, whose strain energy is the learned potential's, at the chemical potentials given, which are in the middle of any range that is left free, and against the pure element for any added atoms. That with no reservoir has each cell at the potentials that favour it least, of those that the two crystals allow with the difference between the two mixed elements held as given. A relaxation has settled once its forces are under 0.12 eV/Å and the next step promises under 0.03 eV, or once they are under 0.35 eV/Å and two steps have gained under 0.03 eV.", "check_against_measurements": {"summary": "This method failed its comparison with measurements on such contacts. Against 47 published barriers of cleanly laid contacts on III–V crystals, nearly all pure metals and two on an antimony-covered face, it was 0.30 eV off (root mean square), and 0.19 eV too low on average. The difference between two contacts on one crystal was 0.22 eV off, which is worse than the 0.17 eV of predicting none, though the difference between two semiconductors under one metal did beat that. These compounds, the ordered alloys and interface energies are unchecked. So these values are this method's, and aren't known to be a real contact's.", "properties": {}}, "notes": ["arsenic's chemical potential is against its layers as r²SCAN relaxed them, which lie much further apart than in grey arsenic", "every interface is clean and at 0 K; the search lets the outer 3 to 4 Å of each crystal mix, which for a reactive metal can take up most or all of the contact, as that may be only 11 Å thick", "the search is short and can miss the lowest arrangement, and the barriers have no image lowering or band bending", "the k-mesh is shifted to leave out the zone's centre, so states at a band's very edge aren't sampled; a negative barrier means that the Fermi level lies in the band, and its size is rough", "VASP supplied the band edges' small steps from the k-mesh to the true extrema, and the spin–orbit shift", "the two mixed elements' chemical potentials differ as the energies of formation of InAs and AlAs do, or as nearly as the contact allows", "InAlAs₂ is an ordered crystal, which stands for the alloy with equal parts"], "caution": "Some of these results are doubtful; see the notes after them.", "electron_barrier_eV": 0.27, "hole_barrier_eV": 1.09, "hse06_band_gap_eV": 1.36, "interface_energy_J_per_m2": -0.7, "interface_energy_with_no_reservoir_J_per_m2": -0.01, "values_are": "means over the cells", "cells_without_a_result": 0, "barrier_standard_error_eV": 0.44, "barrier_standard_error_is": "from the difference between a cell's two interfaces", "chemical_potentials_against_the_elements_eV": {"In": -0.37, "Al": -0.85, "As": -0.37, "La": -0.94, "Zn": -0.23}, "cells": [{"contact_face": "(010)", "contact_strains_percent": [-2.5, -6.4], "area_angstrom2": 69.1, "formula": "Al16As36In16La17Zn49", "electron_barrier_eV": 0.27, "hole_barrier_eV": 1.09, "interface_energy_J_per_m2": -0.7, "rough_electron_barriers_at_the_semiconductors_upper_and_lower_faces_from_the_field_in_its_middle_eV": [-0.17, 0.71], "k_mesh": [4, 4, 1], "largest_force_eV_per_angstrom": 0.052, "relaxation_settled": true, "thickest_mixed_layer_angstrom": 3.9, "contact_atoms": 66, "contact_atoms_over_3.6_angstrom_from_the_semiconductors": 48, "structure_from_the_learned_potential": {"lattice_angstrom": [[8.311, 0.0, 0.0], [0.0, 8.311, 0.0], [-0.014, -2.135, 43.311]], "species": ["Zn", "Zn", "Zn", "Zn", "Zn", "Zn", "Zn", "Zn", "Zn", "Zn", "Zn", "Zn", "La", "La", "La", "La", "As", "As", "As", "As", "In", "In", "In", "In", "La", "As", "As", "As", "As", "Al", "Al", "Al", "Al", "Zn", "As", "As", "As", "As", "In", "In", "In", "In", "As", "As", "As", "As", "Al", "Al", "Al", "Al", "As", "As", "As", "As", "In", "In", "In", "In", "As", "As", "As", "As", "Al", "Al", "Al", "Al", "As", "As", "As", "As", "In", "In", "In", "In", "As", "As", "As", "As", "Al", "Al", "Al", "Al", "As", "As", "As", "As", "La", "La", "La", "La", "Zn", "Zn", "Zn", "Zn", "Zn", "Zn", "Zn", "Zn", "Zn", "Zn", "Zn", "Zn", "Zn", "Zn", "Zn", "Zn", "La", "La", "La", "La", "Zn", "Zn", "Zn", "Zn", "Zn", "Zn", "Zn", "Zn", "Zn", "Zn", "Zn", "Zn", "Zn", "Zn", "Zn", "Zn", "La", "La", "La", "La", "Zn", "Zn", "Zn", "Zn"], "cartesian_positions_angstrom": [[2.1, 4.085, -16.947], [4.251, 6.328, -16.872], [6.227, 4.242, -16.893], [4.114, 2.072, -16.876], [6.246, 8.325, -16.836], [8.375, 2.056, -16.881], [8.241, 6.356, -16.879], [2.077, 8.443, -16.811], [4.135, 4.185, -15.584], [8.299, 8.38, -15.409], [8.346, 4.192, -15.623], [4.18, 8.375, -15.428], [6.244, 2.155, -14.066], [2.092, 6.272, -14.309], [6.245, 6.262, -14.057], [2.092, 2.112, -13.943], [4.18, 4.227, -13.13], [8.311, 4.225, -13.167], [8.185, 8.356, -12.898], [4.298, 8.35, -12.904], [2.072, 4.567, -11.37], [2.082, 7.929, -11.356], [6.211, 4.131, -10.494], [2.076, 2.083, -9.925], [6.238, 8.352, -10.204], [4.376, 6.268, -8.693], [8.09, 6.272, -8.685], [4.39, 2.051, -8.684], [8.08, 2.048, -8.675], [-0.008, 0.008, -7.226], [-0.067, 4.158, -7.292], [4.174, 8.317, -7.231], [4.226, 4.157, -7.29], [2.076, 6.28, -9.252], [6.236, 0.003, -5.864], [6.235, 4.157, -5.869], [2.084, 0.002, -5.909], [2.079, 4.155, -5.976], [6.233, 6.233, -4.298], [6.233, 2.078, -4.298], [2.078, 6.233, -4.298], [2.078, 2.078, -4.298], [0.0, 6.233, -2.695], [0.0, 2.078, -2.695], [4.156, 6.233, -2.695], [4.156, 2.078, -2.695], [0.0, 0.0, -1.348], [0.0, 4.156, -1.348], [4.156, 8.311, -1.348], [4.156, 4.156, -1.348], [6.233, 0.0, 0.0], [6.233, 4.156, 0.0], [2.078, 0.0, 0.0], [2.078, 4.156, 0.0], [6.233, 6.233, 1.603], [6.233, 2.078, 1.603], [2.078, 6.233, 1.603], [2.078, 2.078, 1.603], [0.0, 6.233, 3.206], [0.0, 2.078, 3.206], [4.156, 6.233, 3.206], [4.156, 2.078, 3.206], [0.0, 0.0, 4.554], [0.0, 4.156, 4.554], [4.156, 8.311, 4.554], [4.156, 4.156, 4.554], [6.233, -0.006, 5.927], [6.233, 4.15, 5.925], [2.077, -0.006, 5.926], [2.077, 4.15, 5.927], [2.07, 6.23, 7.505], [6.229, 6.227, 7.505], [2.073, 2.071, 7.504], [6.226, 2.074, 7.503], [8.306, 6.215, 9.135], [4.151, 2.059, 9.133], [4.151, 6.215, 9.131], [8.306, 2.059, 9.129], [4.156, 8.29, 10.446], [4.144, 4.138, 10.447], [0.0, 4.132, 10.446], [8.3, 8.295, 10.446], [2.071, 8.294, 11.892], [6.227, 4.136, 11.893], [6.227, 8.294, 11.916], [2.071, 4.136, 11.918], [4.15, 6.214, 13.166], [8.306, 2.058, 13.171], [4.15, 2.058, 13.144], [8.306, 6.214, 13.137], [2.068, 8.288, 14.421], [6.225, 4.136, 14.422], [6.224, 8.288, 14.478], [2.068, 4.135, 14.481], [4.127, 8.306, 15.775], [0.012, -0.041, 15.776], [8.282, 4.161, 15.776], [4.169, 4.124, 15.774], [6.246, 6.191, 15.789], [6.211, 2.076, 15.784], [2.053, 6.233, 15.789], [2.089, 2.033, 15.784], [8.306, 6.218, 17.239], [4.151, 2.061, 17.221], [8.305, 2.062, 17.166], [4.15, 6.218, 17.178], [6.232, 8.295, 18.435], [2.077, 4.14, 18.427], [2.076, 8.293, 18.513], [6.232, 4.141, 18.51], [8.31, 6.213, 19.747], [4.153, 2.061, 19.719], [8.312, 2.063, 19.659], [4.152, 6.212, 19.678], [6.251, 2.019, 21.105], [2.098, 6.151, 21.112], [6.208, 6.27, 21.107], [2.058, 2.12, 21.109], [8.254, 8.328, 21.105], [4.093, 4.143, 21.114], [4.202, -0.027, 21.104], [0.053, 4.103, 21.116], [6.228, 4.14, 22.428], [2.073, 8.301, 22.413], [6.229, 8.308, 22.586], [2.074, 4.131, 22.622], [4.157, 6.216, 23.748], [8.309, 2.065, 23.81], [8.308, 6.218, 23.711], [4.157, 2.065, 23.774], [6.232, 4.161, 24.93], [2.076, 8.25, 24.899], [6.23, 8.283, 25.085], [2.078, 4.162, 25.135]]}, "structure_relaxed_in_r2scan": {"lattice_angstrom": [[8.311, 0.0, 0.0], [0.0, 8.311, 0.0], [-0.007, -2.134, 43.465]], "species": ["Zn", "Zn", "Zn", "Zn", "Zn", "Zn", "Zn", "Zn", "Zn", "Zn", "Zn", "Zn", "La", "La", "La", "La", "As", "As", "As", "As", "In", "In", "In", "In", "La", "As", "As", "As", "As", "Al", "Al", "Al", "Al", "Zn", "As", "As", "As", "As", "In", "In", "In", "In", "As", "As", "As", "As", "Al", "Al", "Al", "Al", "As", "As", "As", "As", "In", "In", "In", "In", "As", "As", "As", "As", "Al", "Al", "Al", "Al", "As", "As", "As", "As", "In", "In", "In", "In", "As", "As", "As", "As", "Al", "Al", "Al", "Al", "As", "As", "As", "As", "La", "La", "La", "La", "Zn", "Zn", "Zn", "Zn", "Zn", "Zn", "Zn", "Zn", "Zn", "Zn", "Zn", "Zn", "Zn", "Zn", "Zn", "Zn", "La", "La", "La", "La", "Zn", "Zn", "Zn", "Zn", "Zn", "Zn", "Zn", "Zn", "Zn", "Zn", "Zn", "Zn", "Zn", "Zn", "Zn", "Zn", "La", "La", "La", "La", "Zn", "Zn", "Zn", "Zn"], "cartesian_positions_angstrom": [[2.092, 4.114, -16.981], [4.212, 6.342, -16.914], [6.236, 4.223, -16.938], [4.132, 2.064, -16.92], [6.245, 8.345, -16.878], [8.346, 2.056, -16.921], [8.267, 6.354, -16.913], [2.083, 8.405, -16.845], [4.139, 4.182, -15.62], [8.298, 8.381, -15.442], [8.344, 4.184, -15.635], [4.187, 8.379, -15.449], [6.24, 2.16, -14.099], [2.085, 6.273, -14.298], [6.24, 6.248, -14.13], [2.086, 2.096, -13.97], [4.161, 4.226, -13.145], [8.32, 4.225, -13.156], [8.17, 8.343, -12.886], [4.311, 8.341, -12.884], [2.077, 4.578, -11.375], [2.085, 7.918, -11.364], [6.226, 4.122, -10.494], [2.078, 2.082, -9.928], [6.237, 8.352, -10.241], [4.391, 6.265, -8.665], [8.079, 6.266, -8.666], [4.392, 2.046, -8.65], [8.075, 2.047, -8.651], [-0.018, 0.003, -7.217], [-0.066, 4.154, -7.283], [4.178, 8.313, -7.216], [4.223, 4.153, -7.282], [2.08, 6.282, -9.244], [6.235, 0.003, -5.835], [6.234, 4.155, -5.849], [2.079, 0.0, -5.896], [2.078, 4.156, -5.962], [6.233, 6.233, -4.298], [6.233, 2.078, -4.298], [2.078, 6.233, -4.298], [2.078, 2.078, -4.298], [0.0, 6.233, -2.695], [0.0, 2.078, -2.695], [4.156, 6.233, -2.695], [4.156, 2.078, -2.695], [0.0, 0.0, -1.348], [0.0, 4.156, -1.348], [4.156, 8.311, -1.348], [4.156, 4.156, -1.348], [6.233, 0.0, 0.0], [6.233, 4.156, 0.0], [2.078, 0.0, 0.0], [2.078, 4.156, 0.0], [6.233, 6.233, 1.603], [6.233, 2.078, 1.603], [2.078, 6.233, 1.603], [2.078, 2.078, 1.603], [0.0, 6.233, 3.206], [0.0, 2.078, 3.206], [4.156, 6.233, 3.206], [4.156, 2.078, 3.206], [0.0, 0.0, 4.554], [0.0, 4.156, 4.554], [4.156, 8.311, 4.554], [4.156, 4.156, 4.554], [6.233, -0.006, 5.904], [6.233, 4.149, 5.904], [2.077, -0.006, 5.904], [2.077, 4.149, 5.905], [2.074, 6.227, 7.496], [6.232, 6.226, 7.495], [2.076, 2.07, 7.496], [6.23, 2.071, 7.496], [8.308, 6.22, 9.092], [4.153, 2.064, 9.093], [4.153, 6.22, 9.089], [8.308, 2.064, 9.091], [4.155, 8.295, 10.414], [4.15, 4.144, 10.413], [0.0, 4.14, 10.414], [8.306, 8.298, 10.414], [2.075, 8.297, 11.842], [6.23, 4.14, 11.843], [6.23, 8.295, 11.846], [2.075, 4.14, 11.845], [4.15, 6.217, 13.135], [8.307, 2.061, 13.141], [4.152, 2.061, 13.13], [8.309, 6.217, 13.128], [2.074, 8.289, 14.411], [6.229, 4.142, 14.411], [6.23, 8.292, 14.435], [2.075, 4.138, 14.434], [4.143, 8.294, 15.76], [0.005, -0.024, 15.759], [8.298, 4.147, 15.759], [4.161, 4.139, 15.76], [6.235, 6.207, 15.789], [6.224, 2.071, 15.773], [2.07, 6.224, 15.786], [2.081, 2.048, 15.776], [8.31, 6.217, 17.192], [4.155, 2.06, 17.176], [8.306, 2.06, 17.167], [4.152, 6.217, 17.189], [6.23, 8.3, 18.446], [2.074, 4.13, 18.441], [2.074, 8.3, 18.49], [6.23, 4.134, 18.493], [8.307, 6.217, 19.746], [4.152, 2.063, 19.713], [8.308, 2.062, 19.698], [4.153, 6.216, 19.739], [6.241, 2.038, 21.156], [2.08, 6.18, 21.158], [6.225, 6.247, 21.155], [2.064, 2.097, 21.154], [8.28, 8.33, 21.163], [4.121, 4.118, 21.172], [4.184, 0.003, 21.163], [0.031, 4.103, 21.17], [6.234, 4.13, 22.56], [2.076, 8.312, 22.546], [6.233, 8.308, 22.614], [2.075, 4.122, 22.639], [4.151, 6.217, 23.784], [8.308, 2.066, 23.91], [8.31, 6.217, 23.776], [4.155, 2.065, 23.89], [6.231, 4.176, 25.106], [2.076, 8.246, 25.08], [6.23, 8.275, 25.154], [2.076, 4.16, 25.202]]}}], "notes_on_the_results": {"notes": ["in cell 1 the two interfaces together are rich in the semiconductor's anions, as the search could choose among a face's endings and add atoms; a real contact with fewer to draw on could have another barrier", "at electron barriers under 0.08 eV the Fermi level is inside r²SCAN's own conduction band, whose electrons may hold the barrier up", "in its cell the two crystals have mixed, so the interface isn't abrupt: the barrier there is that of the mixed layer found, and not of the contact's own crystal and face, and the interface energy includes the heat of that reaction, as far as this thin cell and short search let it go", "the search could add or remove atoms at the chemical potentials given, as if from a reservoir, and the interface energy includes what that gained; had the two crystals been their only source, with pure elements left over or the alloy's proportions shifted, the same cells would give −0.01 J/m², or less if those elements reacted in turn", "along (001) this ordered alloy is a stack of pure planes, and the search tried only three of each face's four endings, so which parent compound's layer meets the contact, and a surplus of up to a plane, may come from that limit or from only a slight preference"]}, "run_times": ["structure search with the learned potential PET-MAD, 4 runs (111 to 134 atoms): 375 to 658 s each on 16 vCPUs (AMD EPYC, Intel Xeon).", "r²SCAN relaxation in our DFT code (134 atoms): 154 s on 16 vCPUs (AMD EPYC).", "r²SCAN single point in our DFT code (134 atoms): 1,779 s on 16 vCPUs (AMD EPYC)."]}